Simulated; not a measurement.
{"series": "A metal's adatom takes a ligand from the terrace and desorbs (the metal and its face: Ta on Ta(110); the element that it takes: F; its other ligands, which are O atoms: 0; the atoms of that element on the cell's terrace: 4)", "what_changes": "the atoms of that element that it already has", "about": "These values are gathered from the members' own records, and the series may have further members that aren't given here. A pair of members is compared in the methods that have both. The methods disagree on it if two put it in opposite orders, each by more than any stated margin, and it's otherwise too close to tell if one is within that margin. Signs are counted likewise. A percentage is null where the mean size is within the margin. Agreement between methods doesn't show that they're right.", "quantities": [{"quantity": "the barrier to the ligand's uptake, from the lowest earlier minimum, in eV"}, {"quantity": "the reaction energy of the ligand's uptake, to the lowest adsorbed product found, in eV"}, {"quantity": "the desorption energy of the lowest adsorbed product found, in eV"}, {"quantity": "the reaction energy, to the product in the gas, in eV", "methods_and_checks": ["Plane-wave PAW DFT on slabs in the DFT code, with no zero-point terms. A learned potential proposed the structures, r²SCAN+rVV10 converged them, and any other method is a single point on those. This sort of step hasn't been checked against measurements. In a related check of 14 measured bonds of H, O, Cl and I atoms to metals, r²SCAN+rVV10 overbound by a mean 12% (28% in the four with a halogen), where RPBE erred by 5%. RPBE has no dispersion term, so can put a state that dispersion binds, as it does a large adsorbed molecule, far too high. The methods' agreement is therefore also counted without it."], "agreement": {"margin": 0.03, "all methods but RPBE": {"on_each_pair's_order": {"agree": 5, "disagree": 0, "too_close_to_tell": 1}}, "all methods": {"on_each_pair's_order": {"agree": 5, "disagree": 0, "too_close_to_tell": 1}}, "rev-vdW-DF2 against r²SCAN+rVV10": {"on_each_pair's_order": {"agree": 5, "disagree": 0, "too_close_to_tell": 1}, "mean_difference": -0.585, "mean_absolute_difference_as_percent_of_the_mean_size": 13.5}, "RPBE against r²SCAN+rVV10": {"on_each_pair's_order": {"agree": 5, "disagree": 0, "too_close_to_tell": 1}, "mean_difference": -1.69, "mean_absolute_difference_as_percent_of_the_mean_size": 38.9}}}]}